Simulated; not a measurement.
{"formula": "FePd6Cu2", "space_group": "Fmmm", "property": "magnetic moments under pressure", "method": {"name": "r²SCAN, from cells of slightly less and more volume with the shape and atoms relaxed, at 0 K", "program": "dft", "known_error": "In our tests of r²SCAN on three strongly magnetic metals, the net moment's fall with pressure was within 12% of the measured one in two of them, but three times too small in YFe₂, and in 29 crystals whose d ln m/d ln V was 1 or more, another meta-GGA found no magnetic order in half, and typically differed by a factor of two in the rest."}, "notes": ["The remaining notes are on the crystal's structure and ground state.", "r²SCAN can give a metal moments that are too large, or that the real one lacks, and can choose the wrong order."], "structure": {"cell": {"a": 3.949, "b": 10.793, "c": 11.774}, "sites": [["Fe", "4a", 0, 0, 0], ["Pd", "8h", 0, 0.3445, 0], ["Pd", "16m", 0, 0.1577, 0.1654], ["Cu", "8i", 0, 0, 0.3305]], "relaxed_in": "r²SCAN", "starting_structure": "a guess, made by putting other elements into another crystal's structure, and relaxing or resizing it with learned potentials"}, "values": {"log_moment_slope_with_log_volume": 0.11, "hydrostatic_bulk_modulus_GPa": 177}, "ground_state": {"method": "r²SCAN", "program": "dft", "energy_above_hull_meV_per_atom": 0, "magnetic_order": "ferromagnetic"}, "notes_on_the_results": {"notes": ["With 2% less and more volume (steps of 0.02 in ln V), and the shape and atoms relaxed, in the same magnetic order, the pressure changes by +3.74 and −3.36 GPa, which is a bulk modulus of 177 GPa. Each 1% of volume changes a by 0.36%, b by 0.30% and c by 0.35%.", "The integral of the spin density's size, which is 0.60 μB per atom, changes by −0.23% when squeezed and by +0.20% when stretched, so d ln m/d ln V is 0.11. The net moment changes by −0.006 and +0.005 μB per formula unit."]}, "run_times": {"this_property": ["r²SCAN relaxation in a fixed cell, 6 runs (9 atoms, 900 k-points, spin-polarised): from 17 s (1 step) to 47 s (3 steps) on 16 vCPUs, summing to 3.6 min."]}}